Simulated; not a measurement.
{"formula": "Sr6YGa(BO3)6", "space_group": "R-3", "property": "band gap", "method": {"name": "HSE06, without phonons or spin–orbit coupling, but for the values that name the coupling", "program": "dft"}, "notes": ["Coordinates of k are in the reciprocal axes of the conventional cell."], "values": {"band_gap_eV": 6.53, "gap_type": "indirect", "valence_top_at": "zone-boundary point k = (0.5, 0, 0.5)", "conduction_bottom_at": "Γ", "least_direct_gap_eV": 6.6, "least_direct_gap_at": "Γ", "band_gap_with_spin_orbit_eV": 6.53}, "structure": {"cell": {"a": 12.19, "c": 9.134}, "sites": [["Sr", "18f", 0.0422, 0.4715, 0.305], ["Y", "3a", 0, 0, 0], ["Ga", "3b", 0, 0, 0.5], ["B", "18f", 0.057, 0.1919, 0.2419], ["O", "18f", 0.0069, 0.2628, 0.1914], ["O", "18f", 0.0324, 0.8714, 0.151], ["O", "18f", 0.0433, 0.1563, 0.3879]], "relaxed_in": "r²SCAN", "starting_structure": "a calculated one from the Materials Cloud three-dimensional crystals database, as copied in the data set Massive Atomic Diversity"}, "ground_state": {"method": "r²SCAN", "program": "dft", "energy_above_hull_meV_per_atom": 0, "band_gap_eV": 5.41, "magnetic_order": "none"}, "notes_on_the_results": {"notes": ["Spin–orbit coupling doesn't change the gap in r²SCAN on this structure, and so is taken not to change HSE06's."], "on_the_method": {"known_error": "In our tests on 19 crystals other than halides to which it gave over 6 eV, HSE06 missed the measured gap, mostly an edge of absorption, by 0.65 eV on average, and was usually too narrow."}}, "run_times": {"this_property": ["HSE06 single point with band energies (32 atoms, 3×3×3 k-mesh, bands at 1 k-point): 60 s on 16 vCPUs (AMD EPYC).", "r²SCAN+SOC single point with band energies (32 atoms, 3×3×3 k-mesh, with a search for the band edges): 8.2 min on 16 vCPUs (AMD EPYC).", "Together these used 2.5 vCPU-hours.", "Of these, the runs added for a study of the band edges with spin–orbit coupling used 2.2 vCPU-hours."]}}